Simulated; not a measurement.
{"formula": "BaYNiO4", "space_group": "I4mm", "property": "optical response and colour of a metal", "method": {"name": "r²SCAN+U (U = 2.4 eV on Ni)", "program": "dft", "known_error": "In our tests on 21 metals, its reflectance near 633 nm missed the measured one by 4 percentage points in the median, but by 19 to 28 in copper, TiN and AuAl₂, and in an earlier test by 38 in VN."}, "notes": ["The spectrum is that of independent particles, without local fields or spin–orbit coupling. The free electrons' damping isn't calculated, but taken as 0.1 eV. The transitions between bands are smeared by 0.1 eV, and their lifetimes, which would smooth peaks and dips, are left out.", "A reflectance is a flat surface's at normal incidence, and the colour is that of its mirror reflection in daylight. They and ε are means over polarisations. The film is free-standing and has that mean ε, and the sunlight is AM1.5G. The sphere is far smaller than the wavelength, and a value for a range is a mean over photon energy. The dip is the lowest clear local minimum from 390 to 750 nm, and its place is only rough.", "These are the figures of the magnetic order that is given, and can change much with that order. The plasma energy and colour can be far off if the moments are false.", "The lowest plasmon is taken as the first energy at which ε₁ rises through zero with an ε₂ under 2, or under 5 if that zero is sharp. The strongest peak of energy loss can lie far higher.", "The remaining notes are on the crystal's structure and ground state.", "r²SCAN+U can choose the wrong magnetic order, or give one to a crystal that really has none."], "caution": "The crystal's structure or ground state is in some doubt; see the notes after the results.", "structure": {"cell": {"a": 3.811, "c": 12.698}, "sites": [["Ba", "2a", 0, 0, 0], ["Y", "2a", 0, 0, 0.2811], ["Ni", "2a", 0, 0, 0.6521], ["O", "2a", 0, 0, 0.4565], ["O", "2a", 0, 0, 0.8042], ["O", "4b", 0, 0.5, 0.1646]], "relaxed_in": "r²SCAN+U (U = 2.4 eV on Ni)", "starting_structure": "a guess, made by putting other elements into a known structure and scaling its cell"}, "values": {"unscreened_plasma_energy_of_free_electrons_eV": 1.84, "least_unscreened_plasma_energy_over_polarisations_eV": 0.68, "polarisation_of_plasmon_and_onset": "across c", "lowest_plasmon_eV": 1.66, "interband_onset_eV": null, "width_of_clear_window_above_plasmon_eV": 0.0, "reflectance_percent": {"450 nm": 11, "550 nm": 13, "633 nm": 10, "650 nm": 11}, "permittivity_at_633_nm": {"ε1": 2.7, "ε2": 2.0}, "dip_in_reflectance": {"wavelength_nm": 440, "reflectance_percent": 10}, "interband_ε2": {"0.5 eV": 5.5, "0.75 eV": 4.7, "1 eV": 4.9, "1.25 eV": 5.9, "1.5 eV": 3.9, "2 eV": 1.8, "3 eV": 1.3, "5 eV": 1.6}, "colour_CIELAB": {"L*": 41, "a*": -2, "b*": 2, "C*": 3}, "sunlight_absorbed_by_an_opaque_piece_percent": 77, "daylight_through_a_10_nm_film_percent": 79, "width_of_hyperbolic_range_eV": 0.15, "absorption_of_a_small_sphere_in_water_um2_per_um3": {"400 to 700 nm": 8.9, "700 to 1350 nm": 15}, "mean_interband_ε2_from_800_to_2500_nm": 4.9}, "ground_state": {"method": "r²SCAN+U", "program": "dft", "energy_above_hull_meV_per_atom": 122, "magnetic_order": "ferromagnetic", "kind_of_order_is_decided_in_this_method": false}, "notes_on_the_results": {"notes": ["The free electrons' plasma energy is 1.84 eV (2.2 across c and 0.7 along c). The plasmon is given for light polarised across c, where the crystal conducts best. That polarisation's ε₁ first rises through zero at 0.91 eV, but with an ε₂ of 7.0 that is too damped to count as a plasmon. The lowest zero that is sharp, or has little loss, is the plasmon at 1.66 eV. By axis, the lowest plasmons are: 1.66 eV (a zero at 0.91 eV is too damped) across c and none under 8 eV (a zero at 0.22 eV is too damped) along c.", "Up to 8 eV, the mean ε₂ of the transitions between bands has local peaks of 5.9 at 1.2 eV, 1.9 at 3.4 eV, 2.0 at 5.1 eV and 5.2 at 7.3 eV. For light polarised across c, the ε₂ of the transitions between bands is already over 1 at 0.3 eV, the lowest energy that is looked at, so no onset is given. But it falls under 1 higher up. Counting only energies below 5 eV, it stays there longest from 3.88 eV, and that stretch ends at 4.94 eV. It is over 1 at the plasmon, so no clear window, in which it would stay under 1, opens there.", "At 633 nm, by axis, ε is 1.8 + 1.2i across c and 4.6 + 3.5i along c. Depending on the polarisation, it reflects 6% across c and 20% along c, a contrast of 14 points.", "Between 0.5 and 5 eV, a small sphere of it in water absorbs with its most prominent peak at 1.48 eV, where its cross-section for each volume is 28 μm² per μm³ and ε is −1.9 + 3.2i for the polarisation that absorbs most. The sphere's plasmon needs ε₁ near −3.5 and a small ε₂.", "From 0.3 eV, the lowest energy that is looked at, to 0.45 eV the crystal is hyperbolic: ε₁ is negative for one polarisation and positive for another, and in both larger in size than ε₂. The loss matters least at 0.30 eV, where ε is −36 + 24i across c and 3.3 + 1.8i along c. Its upper end is set by the negative ε₁, and just beyond it ε is −13 + 13i across c.", "The remaining notes are on the crystal's structure and ground state.", "The magnetic order is undecided, since the lowest states are too close to rank with confidence.", "The Ni ions lie on a symmetry axis and, by a rough count from the net moment, may have their d level partly filled, and no run started from a Jahn–Teller distortion that alternates from ion to ion. So r²SCAN+U could have missed a gap that needs such a distortion, or an order of the orbitals or charges.", "The crystal comes out as a metal with its U, which suits insulators: a U favours moments, and an order of charges or orbitals that would open a gap can be missed."]}, "run_times": {"this_property": ["r²SCAN+U single point with independent-particle optics (7 atoms, 972 k-points, 486-point k-mesh for the optics, 78 bands, k·p interpolation between the k-points, spin-polarised): 1.7 min on 4 vCPUs (AMD EPYC)."]}}